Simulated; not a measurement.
{"formula": "Ti8GaSi2", "space_group": "C2/m", "property": "Bader charges", "method": {"name": "r²SCAN, with Bader's analysis of the density", "program": "our DFT code", "known_error": "In our tests on over 100 crystals, our DFT code's and VASP's mean charges of an element differed by 0.01 e in the median, and by about 0.3 e at most, in perchlorates, where our DFT code's match a calculation with all the electrons."}, "notes": ["Sites are numbered by element in the order of the structure's list, and are given only where an element's atoms differ by 0.05 e or more.", "A Bader charge is not an oxidation state: in a salt it's usually smaller, and in an alloy it also counts how the atoms share the space.", "Our own script averages the atoms' charges, and gives any maximum of the density on a bond between two like atoms of a non-metal or metalloid to those atoms.", "Electrons between the atoms, as in an electride, count as an atom's unless the density has a maximum there.", "The remaining notes are on the crystal's structure and ground state.", "r²SCAN can give a metal moments that are too large, or that the real one lacks, and can choose the wrong order."], "values": {"mean_charges_e": {"Ti": 0.71, "Ga": -1.6, "Si": -2.04}, "charges_of_unlike_sites_e": {"Ti1": 0.69, "Ti2": 0.74, "Ti3": 0.83, "Ti4": 0.58}, "mean_basin_volumes_Å3": {"Ti": 13.4, "Ga": 23.3, "Si": 23.3}}, "structure": {"cell": {"a": 13.963, "b": 4.214, "c": 6.796, "beta": 117.72}, "sites": [["Ti", "4i", 0.0932, 0, 0.4462], ["Ti", "4i", 0.1777, 0, 0.9088], ["Ti", "4i", 0.3304, 0, 0.7557], ["Ti", "4i", 0.47, 0, 0.2514], ["Ga", "2a", 0, 0, 0], ["Si", "4i", 0.304, 0, 0.3417]], "relaxed_in": "r²SCAN", "starting_structure": "a calculated one from the Alexandria database"}, "ground_state": {"method": "r²SCAN", "program": "our DFT code", "energy_above_hull_meV_per_atom": 74, "magnetic_order": "antiferromagnetic"}, "run_times": {"this_property": ["Our DFT code, r²SCAN single point with Bader charges (22 atoms, 240 k-points, spin-polarised): 2.3 min on 16 vCPUs (Intel Xeon)."]}}